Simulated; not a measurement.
{"formula": "V2CuAl3", "space_group": "P6_3/mmc", "property": "orbital make-up of the electronic states", "method": {"name": "r²SCAN, with Löwdin's projections of the states", "program": "our DFT code", "known_error": "In our tests on 61 crystals, our DFT code and VASP agreed within 0.05 eV on a centre and 1 point on a share nine times in ten, but another choice of orbitals often changes a share by 10 to 60% of itself, and typically moves a centre by 0.1 eV, or by 0.3 for an early metal's d and 0.7 for a metal's p."}, "notes": ["Our DFT code projects the states on free atoms' orbitals, made orthogonal by Löwdin's method, and our own script averages over energy, so counts and shares are approximate.", "A shell's centre is the mean energy of the middle 80% of its filled states, over all its element's atoms, and its marks are the means around their 10% and 90% points. Its count includes its share of the bonds, so a formally empty shell has one too.", "Energies are from the valence-band top, and states are counted down to −12 eV, or −17 for V 3d and Al 3p. A shell may have gaps between its marks, so its centre is a mean and needn't be a level. Weight in a distant band can pull a mark far out, and the centre too.", "The shares of the highest filled and the lowest empty state are means over any states that are degenerate with them. Those within 0.3 eV can differ, since a flatter band nearby can outweigh that state.", "The rest of the states lies in shells that aren't named, such as most elements' outer s, or in no orbital, as between the atoms. Most metals' empty p shells aren't projected on, so their neighbours' counts and shares take in part of that weight.", "The remaining notes are on the crystal's structure and ground state.", "r²SCAN can choose the wrong magnetic order, or give one to a crystal that really has none."], "caution": "The crystal's structure or ground state is in some doubt; see the notes after the results.", "values": {"filled_shells": {"V 3d": {"electrons_per_atom": 3.9, "centre_eV": -1.42, "lower_mark_eV": -3.6, "upper_mark_eV": -0.6}, "Cu 3d": {"electrons_per_atom": 9.7, "centre_eV": -4.08, "lower_mark_eV": -4.9, "upper_mark_eV": -2.9}, "Al 3p": {"electrons_per_atom": 2.6, "centre_eV": -3.87, "lower_mark_eV": -7.9, "upper_mark_eV": -1.2}}, "shares_within_0.3_eV_of_the_valence_band_top_percent": {"V 3d": 66, "Al 3p": 23, "Cu 3d": 3, "the rest": 7}, "shares_within_0.3_eV_of_the_conduction_band_bottom_percent": {"V 3d": 67, "Al 3p": 22, "Cu 3d": 2, "the rest": 9}, "shares_of_the_highest_filled_state_percent": {"V 3d": 48, "Al 3p": 42, "Cu 3d": 1, "the rest": 9}, "shares_of_the_lowest_empty_state_percent": {"V 3d": 75, "Al 3p": 18, "Cu 3d": 2, "the rest": 4}}, "structure": {"cell": {"a": 5.068, "c": 7.724}, "sites": [["V", "4f", "1/3", "2/3", 0.0706], ["Cu", "2a", 0, 0, 0], ["Al", "6h", 0.8307, 0.6614, 0.25]], "relaxed_in": "r²SCAN", "starting_structure": "a calculated one from the Alexandria database"}, "ground_state": {"method": "r²SCAN", "program": "our DFT code", "energy_above_hull_meV_per_atom": 7, "magnetic_order": "antiferromagnetic"}, "notes_on_the_results": {"notes": ["The remaining notes are on the crystal's structure and ground state.", "Calculated moments can open a gap as narrow as this crystal's in one that is really a metal, as r²SCAN's do in TaSe₂, though a real gap may also be wider."]}, "run_times": {"this_property": ["Our DFT code, r²SCAN single point with density of states (12 atoms, 196 k-points, 1,183-point k-mesh for the density of states, spin-polarised): 22 s on 16 vCPUs (AMD EPYC)."]}}